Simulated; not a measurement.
{"formula": "CoSn", "space_group": "Pnma", "property": "band gap and magnetic moments under pressure", "method": {"name": "r²SCAN, from cells of slightly less and more volume with the shape and atoms relaxed, at 0 K", "program": "dft", "known_error": "In our tests of r²SCAN on nine mostly stiff crystals without moments, the gap's dE/d ln V was on average 1.0 eV from the measured one and its dE/dP 7 meV per GPa, though a soft crystal's error per GPa can be many times that, and those tests say nothing of a magnet's slopes."}, "notes": ["The slopes leave out spin–orbit coupling, which can change them.", "The remaining notes are on the crystal's structure and ground state.", "r²SCAN puts the magnetic metals Cr, Fe and Co too low in energy beside many of their compounds, so one that has been made can seem unstable, most of all where that element is among its competing phases.", "In an intermetallic compound, boride, carbide or silicide of a transition metal, the gap in r²SCAN can be too wide as well as too narrow.", "r²SCAN can choose the wrong magnetic order, or give one to a crystal that really has none."], "caution": "The crystal's structure or ground state is in some doubt; see the notes after the results.", "structure": {"cell": {"a": 5.961, "b": 3.485, "c": 6.53}, "sites": [["Co", "4c", 0.0053, 0.25, 0.2007], ["Sn", "4c", 0.2027, 0.25, 0.5725]], "relaxed_in": "r²SCAN", "starting_structure": "a guess, made by putting other elements into a known structure and scaling its cell"}, "values": {"gap_slope_with_pressure_meV_per_GPa": -19.4, "gap_slope_with_log_volume_eV": 1.79, "least_direct_gap_slope_with_log_volume_eV": 1.67, "log_moment_slope_with_log_volume": 1.72, "hydrostatic_bulk_modulus_GPa": 92.4}, "ground_state": {"method": "r²SCAN", "program": "dft", "energy_above_hull_meV_per_atom": 147, "band_gap_eV": 0.4, "band_gap_with_spin_orbit_eV": 0.39, "magnetic_order": "antiferromagnetic"}, "notes_on_the_results": {"notes": ["With 1% less and more volume (steps of 0.01 in ln V), and the shape and atoms relaxed, in the same magnetic order, the pressure changes by +0.96 and −0.89 GPa, which is a bulk modulus of 92.4 GPa. Each 1% of volume changes a by −0.16%, b by 0.52% and c by 0.65%.", "The r²SCAN gap changes by −18 meV when squeezed and by +18 meV when stretched, so dE/d ln V is 1.79 eV and dE/dP is −19.4 meV per GPa.", "The least direct gap changes by −17 meV when squeezed and by +17 meV when stretched, so its dE/d ln V is 1.67 eV and its dE/dP is −18.0 meV per GPa.", "The integral of the spin density's size, which is 0.76 μB per atom, changes by −1.69% when squeezed and by +1.75% when stretched, so d ln m/d ln V is 1.72.", "The remaining notes are on the crystal's structure and ground state.", "Started from a learned potential's guess instead, DFT relaxes the crystal into another form, with space group P6_3/mmc and 17.28 Å³ per atom, which is 61 meV per atom lower.", "Another structure of this formula, one from the Materials Project in space group P6/mmm, lies 82 meV per atom below the crystal."]}, "run_times": {"this_property": ["r²SCAN relaxation in a fixed cell, 8 runs (8 atoms, 300 k-points, spin-polarised): from 12 s (1 step) to 28 s (4 steps) on 16 vCPUs (AMD EPYC), summing to 2.8 min.", "r²SCAN single point with band energies, 3 runs (8 atoms, 300 k-points, bands at 58 k-points, spin-polarised): 14 to 17 s each on 16 vCPUs (AMD EPYC), summing to 46 s.", "Together these used 56 vCPU-minutes."]}}